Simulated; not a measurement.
{"formula": "NaLi2PdCl6", "space_group": "P1", "property": "band gap", "method": {"name": "HSE06, without phonons or spin–orbit coupling", "program": "dft", "known_error": "In our one test on a magnet of a 4d or 5d metal HSE06's gap was about 2 eV wider than the measured one, and in 44 magnetic insulators of 3d metals it missed by 0.7 eV on average."}, "notes": ["The least direct gap is taken within one spin.", "HSE06's band edges were sought on its k-mesh, at points where the ground state's bands lie at or near their edges, and where its own levels pointed to a narrower gap. So a place that symmetry doesn't fix is usually taken from those bands, and is only rough.", "Coordinates of k are in the reciprocal axes of the conventional cell.", "The remaining notes are on the crystal's structure and ground state.", "r²SCAN can choose the wrong magnetic order, or give one to a crystal that really has none."], "caution": "The crystal's structure or ground state is in some doubt; see the notes after the results.", "structure": {"cell": {"a": 6.345, "b": 6.342, "c": 6.89, "alpha": 65.6, "beta": 62.57, "gamma": 62.5}, "sites": [["Na", "1a", 0, 0, 0], ["Li", "1a", 0.2965, 0.2757, 0.1189], ["Li", "1a", 0.8233, 0.8131, 0.5762], ["Pd", "1a", 0.4871, 0.4897, 0.5396], ["Cl", "1a", 0.0982, 0.4336, 0.7797], ["Cl", "1a", 0.2202, 0.8882, 0.3121], ["Cl", "1a", 0.4351, 0.692, 0.7833], ["Cl", "1a", 0.5627, 0.2477, 0.3155], ["Cl", "1a", 0.6795, 0.0912, 0.8049], ["Cl", "1a", 0.8693, 0.5702, 0.316]], "relaxed_in": "r²SCAN", "starting_structure": "a calculated one from the Alexandria database"}, "values": {"band_gap_eV": 1.84, "gap_type": "indirect", "valence_top_at": "Γ", "conduction_bottom_at": "near k = (0.27, 0.32, −0.29)", "least_direct_gap_eV": 1.89, "least_direct_gap_at": "zone-boundary point k = (0.5, 0, 0)", "sizes_of_the_largest_moments_within_atomic_spheres_μB": {"Pd": 0.56, "Cl": 0.15}}, "ground_state": {"method": "r²SCAN", "program": "dft", "energy_above_hull_meV_per_atom": 48, "band_gap_eV": 0.78, "magnetic_order": "ferromagnetic", "kind_of_order_is_decided_in_this_method": false}, "notes_on_the_results": {"notes": ["Both edges belong to the majority spin.", "The remaining notes are on the crystal's structure and ground state.", "The magnetic order is undecided, since the lowest states are too close to rank with confidence.", "The gap depends on the order: in r²SCAN and on the same k-points, another state, with opposed spins and no net moment, has a gap that is 0.07 eV wider."]}, "run_times": {"this_property": ["HSE06 single point with band energies (10 atoms, 48 k-points, bands at 9 k-points, spin-polarised): 53 s on 16 vCPUs (Intel Xeon)."]}}